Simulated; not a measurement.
{"material": "amorphous SiO₂", "defect": "N in place of O", "method": "These results are calculated by density functional theory, in the hybrid HSE06 unless a key names another functional. The film is modelled by 6 periodic cells, with no surface, which were chosen from 12 for a low energy, a wide gap and few dangling bonds. First the learned potential PET-MAD-S 1.6 quenched them from the melt at about 80 K/ps, with springs to keep hot anions from pairing. r²SCAN then aged each by keeping whichever of over 100 local disturbances lowered it, and r²SCAN+rVV10 relaxed it to zero stress. Plain r²SCAN then relaxed its atoms once more. Each site is a random O atom of a cell. The film only relaxes about the defect, and isn't melted or annealed with it, so an impurity that was there during growth may be bonded otherwise. Our plane-wave PAW DFT code relaxed each charge at fixed volume and spin, first in r²SCAN (500 eV) from distorted starts and from the neighbouring charges' structures, and then in HSE06 (450 eV) from the best of those, at the k-point (¼, ¼, ¼), with Γ too for the band edges. Spin–orbit coupling and zero-point motion are left out. Charged cells have Kumagai and Oba's correction, and vertical levels that of Gake et al., both in our own code, with the film's dielectric constants from perturbation theory in r²SCAN, at Γ in one to three of its cells.", "known_error": "In our tests, mostly on vacancies, H and main-group guests in oxides and nitrides, a site's thermodynamic level in HSE06 moved by 0.05 eV in VASP at the same structures (root mean square), by 0.2 in a cell four times as large, and by 0.2 with 60% more starts, which moved a mean of six sites by 0.1. Most hardly moved, and a few by 1 eV or more. Those starts moved HSE06's vertical levels by 0.4 eV, and formation energies in both HSE06 and r²SCAN by 0.2, apart from two sites in Si₃N₄. Where we compared them, HSE06's gaps of such cells lay from about 1.5 eV under measured ones (SiO₂ and AlN) to about 1 over (Nb₂O₅), so whether a level near an edge is in a real film's gap isn't settled.", "check_against_measurements": "In HSE06, eleven vertical levels in amorphous oxides were 0.9 eV from measured absorption, photoemission and detrapping energies (root mean square), which misses our bar of 0.6, though an absorption also has the attraction that these leave out. The error in a change was 1.2 eV, against 2.1 for predicting none. HSE06's thermodynamic levels in two silicate glasses failed against redox potentials in melts: under 80% of pairs were in order, and changes were worse than predicting none. A melt compensates each charge and these cells don't, and the errors follow the defect's charge, by about 1 eV for each unit.", "warnings": ["Some of these results are doubtful; see the notes after them."], "definitions": "A level is the Fermi level at which two relaxed charges are equal in energy, whatever barrier lies between them. A vertical level keeps the atoms of its first charge, and has no attraction between electron and hole. Each method's edges are its own highest filled and lowest empty levels of the same cell with nothing added. They can be tail states, and they and the film's own traps can lie on the miscoordinated atoms that a fast quench leaves. U is the level at which a charge gains an electron less that at which it loses one. It is given only at sites where every carrier is on or beside the defect, so its mean needn't be the difference of the mean levels. A carrier counts as spread if under about half of it lies in a sphere of 15 atoms' volume. So small a cell can't hold a shallow, hydrogen-like state. A state with no unpaired electron is spin-restricted. Each method has its own state of each charge, which is the lowest that it found, except that one with a spread carrier has to be 0.7 eV lower to count, and one with a carrier trapped elsewhere 0.5 eV. Charges that weren't tried can be lower, as the film itself can trap further carriers. A bond is any contact within 0.45 Å of the covalent radii's sum that no third atom bridges at over 80°. Formation energies have the Fermi level at the method's own valence edge, and exchange atoms with N₂ molecules and O₂ molecules. They leave out what the glass itself gained, where undoing the defect shows a gain.", "charges_tried": ["+1", "0", "−1"], "sites": 6, "levels": [{"charges": "+1/0", "above_valence_edge_in_hse06_ev": {"mean": 1.19, "standard_deviation": 0.2, "sites": 6}, "below_conduction_edge_in_hse06_ev": {"mean": 6.3, "standard_deviation": 0.21, "sites": 6}, "above_valence_edge_by_site_in_hse06_ev": [1.13, 1.25, 1.51, 0.89, 1.15, 1.24], "above_valence_edge_in_r2scan_ev": {"mean": 0.34, "standard_deviation": 0.15, "sites": 6}}, {"charges": "0/−1", "above_valence_edge_in_hse06_ev": {"mean": 3.83, "standard_deviation": 0.14, "sites": 6}, "below_conduction_edge_in_hse06_ev": {"mean": 3.66, "standard_deviation": 0.16, "sites": 6}, "above_valence_edge_by_site_in_hse06_ev": [3.74, 3.8, 3.88, 4.08, 3.84, 3.67], "above_valence_edge_in_r2scan_ev": {"mean": 2.98, "standard_deviation": 0.14, "sites": 6}}], "vertical_levels": [{"from_charge": "+1", "to_charge": "0", "above_valence_edge_in_hse06_ev": {"mean": 3.91, "standard_deviation": 1.75, "sites": 6}, "below_conduction_edge_in_hse06_ev": {"mean": 3.58, "standard_deviation": 1.76, "sites": 6}, "above_valence_edge_by_site_in_hse06_ev": [2.81, 2.82, 6.34, 5.99, 2.76, 2.77]}, {"from_charge": "0", "to_charge": "+1", "above_valence_edge_in_hse06_ev": {"mean": -0.2, "standard_deviation": 0.1, "sites": 6}, "below_conduction_edge_in_hse06_ev": {"mean": 7.7, "standard_deviation": 0.11, "sites": 6}, "above_valence_edge_by_site_in_hse06_ev": [-0.26, -0.19, -0.16, -0.34, -0.23, -0.05], "notes_on_hse06": ["At all 6 sites it lies within the valence band."]}, {"from_charge": "0", "to_charge": "−1", "above_valence_edge_in_hse06_ev": {"mean": 5.24, "standard_deviation": 0.18, "sites": 6}, "below_conduction_edge_in_hse06_ev": {"mean": 2.25, "standard_deviation": 0.2, "sites": 6}, "above_valence_edge_by_site_in_hse06_ev": [5.17, 5.18, 5.3, 5.55, 5.23, 5.0]}, {"from_charge": "−1", "to_charge": "0", "above_valence_edge_in_hse06_ev": {"mean": 2.5, "standard_deviation": 0.09, "sites": 6}, "below_conduction_edge_in_hse06_ev": {"mean": 4.99, "standard_deviation": 0.11, "sites": 6}, "above_valence_edge_by_site_in_hse06_ev": [2.44, 2.47, 2.51, 2.67, 2.51, 2.41]}], "u_by_charge_in_hse06_ev": {"0": {"mean": 2.64, "standard_deviation": 0.29, "sites": 6}}, "states_in_hse06": [{"charge": "+1", "sites_by_where_its_carriers_lie": {"on or beside the defect": 6}, "sites_where_it_is_the_lowest_of_the_charges_tried_somewhere_in_the_gap": 6, "sites_by_unpaired_electrons": {"2": 4, "0": 2}, "sites_by_element_with_most_spin": {"N": 4}, "sites_with_a_new_bond_between_anions": {"N–O": 2}, "spin_on_the_added_N_where_the_state_has_unpaired_electrons": {"mean": 1.74, "standard_deviation": 0.04, "sites": 4}, "bonds_of_the_added_N": {"Si": {"mean_number": 2.0, "mean_length_angstrom": 1.79}, "O": {"mean_number": 0.3, "mean_length_angstrom": 1.56}}, "formation_energy_in_hse06_ev": {"mean": 4.19, "standard_deviation": 0.26, "sites": 6}, "formation_energy_in_r2scan_ev": {"mean": 4.95, "standard_deviation": 0.18, "sites": 6}}, {"charge": "0", "sites_by_where_its_carriers_lie": {"on or beside the defect": 6}, "sites_where_it_is_the_lowest_of_the_charges_tried_somewhere_in_the_gap": 6, "sites_by_unpaired_electrons": {"1": 6}, "sites_by_element_with_most_spin": {"N": 6}, "spin_on_the_added_N_where_the_state_has_unpaired_electrons": {"mean": 0.87, "standard_deviation": 0.01, "sites": 6}, "bonds_of_the_added_N": {"Si": {"mean_number": 2.0, "mean_length_angstrom": 1.71}}, "formation_energy_in_hse06_ev": {"mean": 5.38, "standard_deviation": 0.09, "sites": 6}, "formation_energy_in_r2scan_ev": {"mean": 5.29, "standard_deviation": 0.09, "sites": 6}}, {"charge": "−1", "sites_where_it_is_the_lowest_of_the_charges_tried_somewhere_in_the_gap": 6, "sites_by_unpaired_electrons": {"0": 6}, "bonds_of_the_added_N": {"Si": {"mean_number": 2.0, "mean_length_angstrom": 1.61}}, "formation_energy_in_hse06_ev": {"mean": 9.21, "standard_deviation": 0.17, "sites": 6}, "formation_energy_in_r2scan_ev": {"mean": 8.27, "standard_deviation": 0.17, "sites": 6}}], "film": {"cells": 6, "atoms_in_a_cell": {"O": 72, "Si": 36}, "atoms_of_all_its_cells_by_number_of_bonds_in_r2scan": {"O": {"2": 432}, "Si": {"4": 216}}, "density_in_r2scan_rvv10_g_per_cm3": 2.26, "static_dielectric_constant_in_r2scan": 3.8, "electronic_dielectric_constant_in_r2scan": 2.14, "gap_in_hse06_ev": 7.49, "gap_in_r2scan_ev": 6.37, "cells_found_to_trap_one_hole_stably_with_nothing_added_in_hse06": "2 of 6", "cells_found_to_trap_one_electron_stably_with_nothing_added_in_hse06": "1 of 6"}, "notes_on_the_results": {"warnings": ["HSE06 often shares a hole between two O in silica, as at five of our six sites of Al there, where spin resonance finds it on one."]}, "run_times": ["a batch of r²SCAN relaxations in our DFT code, 62 runs (108 atoms): 15 to 764 s each on 16 vCPUs (AMD EPYC, Intel Xeon).", "a batch of r²SCAN single points in our DFT code, 6 runs (108 atoms): 9 to 12 s each on 16 vCPUs (AMD EPYC).", "a batch of HSE06 relaxations in our DFT code, 33 runs (2 to 108 atoms): 13 to 314 s each on 16 vCPUs (AMD EPYC).", "a batch of HSE06 single points in our DFT code, 12 runs (108 atoms): 28 to 5,712 s each on 16 vCPUs (AMD EPYC)."]}